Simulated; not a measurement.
{"series": "In on Ge's site in different crystals, at a charge of −1, as a scatterer of heat", "what_changes": "the host, in order of its own conductivity", "about": "These values are gathered from the members' own records, and the series may have further members that aren't given here. A pair of members is compared in the methods that have both. The methods disagree on it if two put it in opposite orders, each by more than any stated margin, and it's otherwise too close to tell if one is within that margin. Signs are counted likewise. A percentage is null where the mean size is within the margin. Agreement between methods doesn't show that they're right.", "quantities": [{"quantity": "the thermal resistivity that 1e20 defects per cm³ add at 300 K, in m K/kW", "methods_and_checks": ["Each value is from VASP's force constants in that method, our T-matrix for one defect, and phono3py's Boltzmann equation, with our own sum over the three lowest branches. HSE06 and PBEsol take part of their force constants from r²SCAN, so the three aren't independent. Scattering by free carriers is left out, and for dopants that give them the measured added resistivity is typically four times r²SCAN's. For other impurities r²SCAN's is typically off by a factor of 1.6, either way. Both missed our pass mark of 1.5. Defects nearly always lower the conductivity, so the tally of signs says little here."], "members": [{"member": "rutile GeO2", "r²SCAN": 5.27, "HSE06": 5.11, "PBEsol": 5.97}, {"member": "Ge", "r²SCAN": 6.95, "HSE06": 6.5, "PBEsol": 7.82}, {"member": "ordered SiGe", "r²SCAN": 8.25, "HSE06": 7.83, "PBEsol": 8.63}], "agreement": {"all methods": {"on_each_member's_sign": {"agree": 3, "disagree": 0}, "on_each_pair's_order": {"agree": 3, "disagree": 0}}, "HSE06 against r²SCAN": {"on_each_member's_sign": {"agree": 3, "disagree": 0}, "on_each_pair's_order": {"agree": 3, "disagree": 0}, "mean_difference": -0.343, "mean_absolute_difference_as_percent_of_the_mean_size": 5.0, "mean_absolute_difference_in_changes_between_members_as_percent_of_their_mean_size": 9.7}, "PBEsol against r²SCAN": {"on_each_member's_sign": {"agree": 3, "disagree": 0}, "on_each_pair's_order": {"agree": 3, "disagree": 0}, "mean_difference": 0.65, "mean_absolute_difference_as_percent_of_the_mean_size": 9.5, "mean_absolute_difference_in_changes_between_members_as_percent_of_their_mean_size": 16.4}}}, {"quantity": "the fall in the conductivity, as a mean over directions, at 300 K with 1e20 defects per cm³, in per cent", "methods_and_checks": ["Each value is from VASP's force constants in that method, our T-matrix for one defect, and phono3py's Boltzmann equation, with our own sum over the three lowest branches. HSE06 and PBEsol take part of their force constants from r²SCAN, so the three aren't independent. Scattering by free carriers is left out, and for dopants that give them the measured added resistivity is typically four times r²SCAN's. For other impurities r²SCAN's is typically off by a factor of 1.6, either way. Both missed our pass mark of 1.5. Defects nearly always lower the conductivity, so the tally of signs says little here."], "members": [{"member": "rutile GeO2", "r²SCAN": 21.9, "HSE06": 20.9, "PBEsol": 21.1}, {"member": "Ge", "r²SCAN": 28.7, "HSE06": 29.2, "PBEsol": 27.5}, {"member": "ordered SiGe", "r²SCAN": 51.3, "HSE06": 51.1, "PBEsol": 48.1}], "agreement": {"margin": 1.0, "all methods": {"on_each_member's_sign": {"agree": 3, "disagree": 0}, "on_each_pair's_order": {"agree": 3, "disagree": 0}}, "HSE06 against r²SCAN": {"on_each_member's_sign": {"agree": 3, "disagree": 0}, "on_each_pair's_order": {"agree": 3, "disagree": 0}, "mean_difference": -0.233, "mean_absolute_difference_as_percent_of_the_mean_size": 1.7, "mean_absolute_difference_in_changes_between_members_as_percent_of_their_mean_size": 5.1}, "PBEsol against r²SCAN": {"on_each_member's_sign": {"agree": 3, "disagree": 0}, "on_each_pair's_order": {"agree": 3, "disagree": 0}, "mean_difference": -1.73, "mean_absolute_difference_as_percent_of_the_mean_size": 5.1, "mean_absolute_difference_in_changes_between_members_as_percent_of_their_mean_size": 8.2}}}, {"quantity": "the guest's mean stiffness against being moved alone, as a change in per cent from that of the atom that it replaces", "methods_and_checks": ["Each value is from VASP's force constants in that method, our T-matrix for one defect, and phono3py's Boltzmann equation, with our own sum over the three lowest branches. HSE06 and PBEsol take part of their force constants from r²SCAN, so the three aren't independent. Scattering by free carriers is left out, and for dopants that give them the measured added resistivity is typically four times r²SCAN's. For other impurities r²SCAN's is typically off by a factor of 1.6, either way. Both missed our pass mark of 1.5."], "members": [{"member": "rutile GeO2", "r²SCAN": -10.0, "HSE06": -10.0, "PBEsol": -9.0}, {"member": "Ge", "r²SCAN": -11.0, "HSE06": -12.0, "PBEsol": -10.0}, {"member": "ordered SiGe", "r²SCAN": -14.0, "HSE06": -15.0, "PBEsol": -13.0}], "agreement": {"margin": 2.0, "all methods": {"on_each_member's_sign": {"agree": 3, "disagree": 0}, "on_each_pair's_order": {"agree": 2, "disagree": 0, "too_close_to_tell": 1}}, "HSE06 against r²SCAN": {"on_each_member's_sign": {"agree": 3, "disagree": 0}, "on_each_pair's_order": {"agree": 2, "disagree": 0, "too_close_to_tell": 1}, "mean_difference": -0.667, "mean_absolute_difference_as_percent_of_the_mean_size": 5.7, "mean_absolute_difference_in_changes_between_members_as_percent_of_their_mean_size": 25.0}, "PBEsol against r²SCAN": {"on_each_member's_sign": {"agree": 3, "disagree": 0}, "on_each_pair's_order": {"agree": 2, "disagree": 0, "too_close_to_tell": 1}, "mean_difference": 1.0, "mean_absolute_difference_as_percent_of_the_mean_size": 8.6, "mean_absolute_difference_in_changes_between_members_as_percent_of_their_mean_size": 0.0}}}]}